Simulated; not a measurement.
{"formula": "Mg2SiO4", "space_group": "Fddd", "property": "lattice thermal conductivity", "of": {"temperature_K": 300}, "method": {"name": "the phonons' Boltzmann equation with three-phonon, four-phonon and isotope scattering, and wave-like tunnelling between branches, on forces from r²SCAN", "program": "The DFT code, phono3py 4.13 and FourPhonon 1.3, with our own scripts for the force constants", "known_error": "In our tests near 300 K, some in PBEsol, crystals that were too anharmonic for this method or had imaginary modes came out at 0.3 to 4 times the measured value."}, "notes": ["The crystal is taken as perfectly ordered, and any mixing of its elements on one kind of site, as in a solid solution, would usually lower the conductivity, and greatly if their masses differ widely.", "Wavevectors q are in the reciprocal axes of the conventional cell.", "The remaining notes are on the crystal's structure and ground state.", "The gap in r²SCAN is typically 20 to 30% too narrow, by our tests."], "caution": "Some of these results are doubtful; see the notes after them.", "structure": {"origin_choice": 2, "cell": {"a": 5.826, "b": 9.288, "c": 10.772}, "sites": [["Mg", "16f", 0.125, 0.4319, 0.125], ["Si", "8a", 0.125, 0.125, 0.125], ["O", "32h", 0.0335, 0.2622, 0.4532]], "relaxed_in": "r²SCAN", "starting_structure": "a calculated one from the Alexandria database"}, "values": {"conductivity_W_per_m_K": null}, "ground_state": {"method": "r²SCAN", "program": "dft", "energy_above_hull_meV_per_atom": 96, "magnetic_order": "none"}, "notes_on_the_results": {"notes": ["The conductivity isn't settled, since at 300 K the calculated widths of its phonons are on average 10.9% of their frequencies, and we trust this perturbation theory only up to 8%. The fitted force constants give no imaginary phonon.", "The solution itself came to 2.63 W/(m K), as a mean over directions. That and the figures below may be far off, and count as no values. In our tests, crystals that were too anharmonic mostly came out at 0.4 to 0.9 times their measured conductivities, but CuI at 4 times. The force constants were fitted to the forces in 100 randomly displaced supercells, with Born charges found by perturbation theory with r²SCAN.", "By direction, the solution came to 2.16 W/(m K) along a, 2.34 along b and 3.40 along c.", "The heat capacity is 2.73 MJ/(m³ K). In displacements as large as classical thermal motion's, the cubic forces are 13% of the harmonic ones. The strongest bonds set that figure, which says little of a loosely held atom. Over all the modes, most of which carry little heat, the phonons' widths are on average 10.9% of their frequencies. Four-phonon collisions make 25% of the scattering of those that carry the heat.", "Half of the heat is carried by phonons below 186 cm⁻¹, and nine tenths below 518, in a spectrum that reaches 1048 and whose widest gap runs from 663 to 859. Half is carried by free paths of over 1.3 nm, in modes that hold 5.9% of the heat capacity. Half is carried by phonons that are faster than 3.6 km/s, and half by those that live longer than 0.39 ps. These medians follow whichever modes still carry the heat, so more scattering can raise them.", "By frequency, in steps of 100 cm⁻¹ from zero, the shares of the heat are 28, 23, 12, 14, 11, 6 and 1%, with 4% above 700. By branch, counted from the lowest at each wavevector, the first 6 carry 11, 14, 6, 9, 5 and 3%, and the other 36 together 53%.", "These are the 8 modes with the largest shares of the heat on this mesh of 700 wavevectors, each with its number of equivalent wavevectors, its frequency, speed and lifetime, and their joint share: branch 1 at q = (0, 0, 1/5), ×2, 21 cm⁻¹, 3.3 km/s, 33 ps, 2.8%; branch 4 at q = (0, 1/5, 1/5), ×4, 76 cm⁻¹, 7.9 km/s, 2.2 ps, 2.1%; branch 4 at q = (0, 0, 1/5), ×2, 62 cm⁻¹, 9.9 km/s, 2.2 ps, 1.6%; branch 1 at q = (0, 1/5, 0), ×2, 24 cm⁻¹, 3.4 km/s, 14 ps, 1.5%; branch 2 at q = (0, 1/5, 1/5), ×4, 60 cm⁻¹, 6.4 km/s, 2.5 ps, 1.5%; branch 1 at q = (1/7, 1/5, 0), ×4, 49 cm⁻¹, 4.6 km/s, 3.8 ps, 1.4%; branch 2 at q = (1/7, 1/5, 1/5), ×8, 70 cm⁻¹, 5.6 km/s, 1.4 ps, 1.3%; branch 2 at q = (0, 2/5, 1/5), ×4, 76 cm⁻¹, 7.2 km/s, 2.0 ps, 1.2%. The modes nearest Γ also stand for the longer waves that the mesh misses, so their shares, and those of the lowest frequencies, depend on the mesh. The four-phonon rates are sampled at random, so the lifetime and share of a mode that is scattered mostly that way can be far off.", "It would be 41% higher without four-phonon scattering, the same with one isotope of each element, and 2% higher by relaxation times. Tunnelling between modes gives 41% of it, or 1.1 W/(m K), which is left out of the shares of the heat above. Our own correction for the longest sound waves, which phono3py's mesh samples poorly, gives 4% of the conductivity. In grains of 100 nm, whose walls scatter every phonon, it is 2.54 W/(m K), or 97% as much. That includes 1.1 W/(m K) of tunnelling, which was calculated again with the walls' scattering added to the modes' widths. Of the heat in those grains, tunnelling aside, half is carried below 213 cm⁻¹ and nine tenths below 524, and the lowest three branches carry 28%. With tunnelling, the conductivity within such a grain is 2.10 W/(m K) along a, 2.25 along b and 3.26 along c. Tunnelling isn't calculated again for the mean values without four-phonon scattering and with one isotope of each element, but is held at 1.1 W/(m K).", "By the fitted force constants, the lowest optical mode at Γ is 69 cm⁻¹, moving the atoms mostly along a, with 72% of its kinetic energy on Mg and 21% on O; and the lowest mode of the waves that double the cell, at the zone-boundary point q = (0, 0, 1), is 77 cm⁻¹, with 82% of its kinetic energy on Mg and 18% on O. A mode can be low because its atoms are heavy, so these shares needn't show which atom is held most loosely.", "At 300 K its phonons are strongly damped. Heat then also shifts their frequencies, which is left out, and can change the value by a third or more.", "A separate calculation of its harmonic spectrum, by frozen waves, found no imaginary mode at its own wavevectors.", "The remaining notes are on the crystal's structure and ground state.", "The crystal lies 96 meV per atom above another structure of this formula, a measured one (COD 9014297) in space group Pnma."]}, "run_times": {"this_property": ["Drawing of randomly displaced supercells: 2 s on 4 vCPUs (AMD EPYC).", "r²SCAN single point, 60 runs: from 8 s (42 atoms, 6 k-points) to 29 s (56 atoms, 2×2×2 k-mesh) on 4 vCPUs (Intel Xeon), summing to 18 min.", "r²SCAN single point, 44 runs: from 6 s to 17 s (both of those: 70 atoms, 6 k-points) on 16 vCPUs, summing to 6.7 min.", "r²SCAN DFPT permittivity and Born charges with their ground state (14 atoms, 72 k-points, further k-points of its own for the field's response): 14 s on 16 vCPUs (Intel Xeon).", "phono3py and FourPhonon, phonon Boltzmann transport with three-phonon scattering and randomly sampled four-phonon processes, after a fit of force constants to given forces (14 atoms, 700 three-phonon q-points): 4.5 min on 16 vCPUs (Intel Xeon).", "Together these used 4.3 vCPU-hours."]}}